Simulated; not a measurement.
{"formula": "KClO3", "space_group": "Pnma", "property": "surface energy and band edges", "of": {"face": "(1 0 0)", "termination": "O, with Cl at 0.37 Å beneath it as cut"}, "method": {"name": "r²SCAN on a slab, with HSE06 for the band edges that are marked so", "program": "dft", "known_error": "In our tests on ten faces, ionisation energies were on average 0.4 eV off in HSE06 and 0.8 in r²SCAN, and up to 1.1 and 1.7 too low (MgO), and seven faces' affinities 0.3 and 0.4 eV off on average, and up to 0.9 and 1.2; the surface energy is untested."}, "notes": ["The band edges are the crystal's own, and leave out the face's states in the gap.", "The cut breaks 7.7 K–O (2.81 Å) bonds per nm², for the two new faces together.", "The slab is bare and stoichiometric. A learned potential (PET-OMat) chose its cut and starting positions, from which r²SCAN relaxed it, with its middle held. A reconstruction may have been missed.", "The remaining notes are on the crystal's structure and ground state.", "The gap in r²SCAN is typically 20 to 30% too narrow, by our tests."], "caution": "Some of these results are doubtful; see the notes after them.", "structure": {"cell": {"a": 13.143, "b": 5.571, "c": 4.654}, "sites": [["K", "4c", 0.1447, 0.25, 0.0177], ["Cl", "4c", 0.4129, 0.25, 0.9738], ["O", "4c", 0.4409, 0.25, 0.6631], ["O", "8d", 0.1527, 0.5351, 0.5212]], "relaxed_in": "r²SCAN", "starting_structure": "a calculated one from the Materials Project", "slab": {"atoms": 40, "thickness_A": 26.3, "surface_cell": {"a": 4.65, "b": 5.57, "gamma": 90.0}}}, "values": {"surface_energy_J_per_m2": 0.12, "ionisation_energy_eV": 6.81, "electron_affinity_eV": 0.72, "ionisation_energy_hse06_eV": 7.54, "electron_affinity_hse06_eV": 0.21, "gap_at_face_eV": 5.97, "filled_surface_states_above_valence_top_eV": 0.12, "tensile_surface_stress_averaged_over_directions_N_per_m": 0.2, "outer_atoms_move_out_from_slab_middle_A": {"O": -0.09}}, "ground_state": {"method": "r²SCAN", "program": "dft", "energy_above_hull_meV_per_atom": 105, "magnetic_order": "none"}, "notes_on_the_results": {"notes": ["The face is weakly bound and r²SCAN lacks long-range dispersion forces, so its surface energy may be too low.", "The gap is wider than any in our tests, so the band edges may be off by more than in those.", "Another cut of this face gives 0.15 J/m²."]}, "run_times": {"this_property": ["The learned potential PET-OMat, first guess at the structure, which DFT may not use (20 atoms): 8 s on 4 vCPUs (AMD EPYC).", "The learned potential PET-OMat, screening and relaxations of candidate slabs, 3 runs (at most 128 atoms): from 2.9 min (1 face) to 11 min (12 faces) on 16 vCPUs (AMD EPYC), summing to 18 min.", "r²SCAN relaxation in a fixed cell, 9 runs (cell with vacuum): from 7 s (20 atoms, 12 k-points, 9 steps) to 1.9 min (100 atoms, 6 k-points, 7 steps) on 16 vCPUs, summing to 7.6 min.", "r²SCAN relaxation in a fixed cell (20 atoms, 12 k-points, cell with vacuum, 5 steps): 17 s on 4 vCPUs (Intel Xeon).", "r²SCAN single point, 10 runs: from 9 s (20 atoms, 20 k-points, cell with vacuum) to 45 s (60 atoms, 2 k-points, cell with vacuum) on 4 vCPUs (Intel Xeon), summing to 3.4 min.", "r²SCAN single point, 8 runs (cell with vacuum): from 9 s (40 atoms, 10 k-points) to 75 s (100 atoms, 6 k-points) on 16 vCPUs, summing to 4.5 min.", "r²SCAN single point with band energies, 5 runs (cell with vacuum): from 20 s (40 atoms, 20 k-points, bands at 28 k-points) to 2.4 min (100 atoms, 6 k-points, bands at 14 k-points) on 16 vCPUs, summing to 6.8 min.", "r²SCAN single point with band energies, 2 runs (20 atoms, bands at 1 k-point): 6 s (18 k-points) and 7 s (30 k-points) on 4 vCPUs (Intel Xeon).", "HSE06 single point with band energies (20 atoms, 18 k-points, bands at 5 k-points): 16 s on 16 vCPUs (Intel Xeon).", "HSE06 single point, 5 runs (cell with vacuum): from 11 s (20 atoms, 9 k-points) to 82 s (60 atoms, 2 k-points) on 16 vCPUs, summing to 3.3 min.", "Together these used 11 vCPU-hours.", "These runs were for 5 cuts of its faces together."]}}